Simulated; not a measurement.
{"formula": "CsPO2F2", "space_group": "Pnma", "property": "refractive index and optical absorption", "method": {"name": "r²SCAN by independent particles, moved to HSE06's gap, without excitons, local fields, phonons or spin–orbit coupling", "program": "dft", "known_error": "In our tests on 54 crystals with direct gaps over 1.2 eV, it missed the refractive index measured below the gap by 3% on average, while Abbe numbers were about a quarter too high, and absorption near the edge was often only half the measured."}, "notes": ["The onsets share the error of HSE06's gap. In our tests on 19 crystals other than halides to which it gave over 6 eV, HSE06 missed the measured gap, mostly an edge of absorption, by 0.65 eV on average, and was usually too narrow.", "The remaining notes are on the crystal's structure and ground state.", "The gap in r²SCAN is typically 20 to 30% too narrow, by our tests."], "values": {"refractive_index_at_long_wavelengths": 1.47, "electronic_permittivity": 2.17, "refractive_index_at_589_nm": 1.48, "refractive_index_at_589_nm_by_polarisation": {"along a": 1.46, "along b": 1.51, "along c": 1.47}, "birefringence_at_long_wavelengths": 0.046, "birefringence_at_589_nm": 0.048, "abbe_number": 84, "onset_of_direct_absorption_at_1_per_μm_eV": 7.99, "onset_above_band_gap_eV": 0.74, "onset_of_direct_absorption_at_10_per_μm_eV": 9.25, "direct_absorption_at_589_nm_per_μm": 0, "efficiency_of_an_ideal_solar_cell_0.5_μm_thick_by_direct_absorption_percent": 0.0}, "structure": {"cell": {"a": 8.315, "b": 6.882, "c": 8.019}, "sites": [["Cs", "4c", 0.1328, 0.25, 0.1432], ["P", "4c", 0.1197, 0.25, 0.6814], ["O", "8d", 0.1188, 0.0619, 0.7699], ["F", "4c", 0.2643, 0.25, 0.5535], ["F", "4c", 0.4811, 0.25, 0.9528]], "relaxed_in": "r²SCAN", "starting_structure": "a measured one from the Crystallography Open Database"}, "ground_state": {"method": "r²SCAN", "program": "dft", "energy_above_hull_meV_per_atom": 0, "magnetic_order": "none"}, "notes_on_the_results": {"notes": ["Every transition is moved up by 1.10 eV, which makes the least direct gap 7.28 eV, as in HSE06. The band gap in HSE06 is 7.25 eV, and without phonons nothing is absorbed between the two.", "The transition across r²SCAN's least direct gap, at Γ, is weak: its Kane energy 2|p|²/m is 0.42 eV, as a mean over polarisations (0.00 along a, 1.3 along b and 0.00 along c). That is summed over the 2 transitions within about 0.03 eV of the lowest. The first transition at that point whose mean Kane energy is 1 eV or more lies 1.15 eV higher.", "Direct absorption that is under 1 per μm, but can still matter in a thick piece, begins at the least direct gap of 7.28 eV.", "Some polarisation reaches 1 per μm at 7.37 eV, and at 8.65 eV all of them do, a spread of 1.28 eV. By axis, it is first reached at 8.41 eV along a, 7.37 eV along b and 8.65 eV along c.", "Up to 14 eV, the mean ε₂, smoothed, has peaks of 1.6 at 10.3 eV and 2.1 at 11.7 eV."]}, "run_times": {"this_property": ["HSE06 single point with band energies (24 atoms, 3×3×3 k-mesh, bands at 8 k-points): 47 s on 16 vCPUs (AMD EPYC).", "r²SCAN single point with independent-particle optics, 2 runs (24 atoms, 36 k-points): 33 s (1 k-point for the optics, 59 empty bands) and 15 min (96 empty bands) on 4 vCPUs (AMD EPYC).", "Together these used 73 vCPU-minutes."]}}